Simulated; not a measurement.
{"material": "Ti₂Ga on 4H-SiC(000-1)", "family": "contacts to silicon carbide", "design": {"semiconductor": "4H-SiC", "face": "(000-1)", "contact": "Ti2Ga"}, "name": "Ti₂Ga on 4H-SiC(000-1)", "semiconductor": "4H-SiC", "semiconductor_face": "(000-1)", "contact": "Ti2Ga", "contact_structure": "relaxed from COD 1522382", "contact_space_group": "P6_3/mmc", "spin": "none, so any magnetic order is left out", "terminating_element": null, "segregated_element": null, "method": "Periodic cells of alternating semiconductor and contact, each with two interfaces and its own orientation of the contact, which takes the strain. The learned potential PET-MAD chose each cell's endings and arrangement. Our DFT code then relaxed all but the semiconductor's middle in r²SCAN (PAW, 480 eV). A barrier joins r²SCAN's Fermi level to the bulk's HSE06 band edges through the electrostatic potential in that middle, with spin–orbit coupling in the valence edge. It is the named face's, and the interface energy is the mean of that face's and the opposite one's. The interface energy is against the bulk semiconductor and the strained contact, whose strain energy is the learned potential's, at the chemical potentials given, which are in the middle of any range that is left free, and against the pure element for any added atoms. That with no reservoir has each cell at the potentials that favour it least, of those that the two crystals allow. A relaxation has settled once its forces are under 0.12 eV/Å and the next step promises under 0.03 eV, or once they are under 0.35 eV/Å and two steps have gained under 0.03 eV.", "check_against_measurements": {"summary": "This method failed its comparison with measurements on such contacts. Against 8 published barriers of cleanly laid or reacted contacts on bare 6H-SiC, it was 0.39 eV off (root mean square), and 0.18 eV too high on average. Seven more, on oxygen-covered 3C-SiC, were 0.71 eV too low. Over all 15, the difference between two contacts was 0.51 eV off, which is worse than the 0.41 eV of predicting none, and had the right sign in only 12 of 23 pairs that differ by 0.2 eV or more. Most compounds, and interface energies, are unchecked. The calculated gaps are 0.11 to 0.14 eV under the measured ones in Hara's thesis (Kyoto University). So these values are this method's, and aren't known to be a real contact's.", "properties": {}}, "notes": ["on this polar face the barrier is rough, as the potential's slope in the semiconductor's middle is followed in a straight line to the face", "every interface is clean and at 0 K; the search lets the outer 3 to 4 Å of each crystal mix, which for a reactive metal can take up most or all of the contact, as that may be only 11 Å thick", "the search is short and can miss the lowest arrangement, and the barriers have no image lowering or band bending", "the k-mesh is shifted to leave out the zone's centre, so states at a band's very edge aren't sampled; a negative barrier means that the Fermi level lies in the band, and its size is rough", "VASP supplied the band edges' small steps from the k-mesh to the true extrema, and the spin–orbit shift", "the search could add or remove outer atoms, so the element that meets the contact needn't be the one that usually ends this face"], "caution": "Some of these results are doubtful; see the notes after them.", "electron_barrier_eV": 0.65, "hole_barrier_eV": 2.48, "hse06_band_gap_eV": 3.14, "interface_energy_J_per_m2": 1.14, "interface_energy_with_no_reservoir_J_per_m2": 1.42, "values_are": "means over the cells", "cells_without_a_result": 0, "barrier_standard_error_eV": 0.19, "barrier_standard_error_is": "from the 0.27 eV by which such a contact's cells usually scatter", "chemical_potentials_against_the_elements_eV": {"Si": -0.36, "C": -0.36, "Ti": -0.35, "Ga": -0.69}, "cells": [{"contact_face": "(10-10)", "contact_strains_percent": [2.5, -2.4], "area_angstrom2": 49.2, "formula": "C54Ga12Si54Ti29", "electron_barrier_eV": 0.62, "hole_barrier_eV": 2.52, "interface_energy_J_per_m2": 1.04, "rough_electron_barrier_at_the_opposite_face_eV": 1.03, "k_mesh": [6, 4, 1], "largest_force_eV_per_angstrom": 0.115, "relaxation_settled": true, "thickest_mixed_layer_angstrom": 0.0, "contact_atoms": 41, "contact_atoms_over_3.6_angstrom_from_the_semiconductors": 28, "structure_from_the_learned_potential": {"lattice_angstrom": [[4.614, 2.664, 0.0], [-4.614, 7.991, 0.0], [2.258, 0.458, 36.032]], "species": ["Ti", "Ti", "Ga", "Ga", "Ga", "Ga", "Ti", "Ti", "Ti", "Ti", "Ti", "Ti", "Si", "Si", "Si", "Si", "Si", "Si", "C", "C", "C", "C", "C", "C", "Si", "Si", "Si", "Si", "Si", "Si", "C", "C", "C", "C", "C", "C", "Si", "Si", "Si", "Si", "Si", "Si", "C", "C", "C", "C", "C", "C", "Si", "Si", "Si", "Si", "Si", "Si", "C", "C", "C", "C", "C", "C", "Si", "Si", "Si", "Si", "Si", "Si", "C", "C", "C", "C", "C", "C", "Si", "Si", "Si", "Si", "Si", "Si", "C", "C", "C", "C", "C", "C", "Si", "Si", "Si", "Si", "Si", "Si", "C", "C", "C", "C", "C", "C", "Si", "Si", "Si", "Si", "Si", "Si", "C", "C", "C", "C", "C", "C", "Si", "Si", "Si", "Si", "Si", "Si", "C", "C", "C", "C", "C", "C", "Ti", "Ti", "Ti", "Ti", "Ti", "Ti", "Ga", "Ga", "Ti", "Ga", "Ga", "Ti", "Ti", "Ti", "Ti", "Ti", "Ti", "Ti", "Ti", "Ga", "Ga", "Ga", "Ga", "Ti", "Ti", "Ti", "Ti", "Ti", "Ti"], "cartesian_positions_angstrom": [[0.632, 4.842, -14.865], [-1.631, 8.808, -14.883], [-1.478, 3.085, -14.582], [-4.193, 7.832, -14.602], [1.135, 2.435, -14.068], [-0.478, 6.845, -13.704], [-2.735, 5.518, -13.878], [3.021, 3.521, -12.453], [1.536, 6.011, -12.253], [-0.17, 8.988, -12.251], [-0.075, 3.731, -12.221], [-2.95, 8.734, -12.224], [-3.024, 5.359, -10.482], [1.547, 2.671, -10.373], [-0.027, 5.362, -10.325], [-1.535, 2.646, -10.34], [-0.013, 0.017, -10.342], [-1.521, 7.956, -10.326], [1.543, 6.242, -9.79], [0.025, 8.875, -9.79], [3.071, 3.551, -9.745], [-0.001, 3.553, -9.764], [-3.076, 8.883, -9.764], [-1.551, 6.211, -9.706], [1.538, 6.229, -7.886], [0.01, 8.877, -7.886], [-0.001, 3.557, -7.871], [-3.073, 8.88, -7.871], [3.074, 3.553, -7.854], [-1.546, 6.213, -7.842], [1.536, 4.449, -7.263], [-1.532, 9.765, -7.262], [0.001, 7.107, -7.258], [0.002, 1.779, -7.259], [-1.539, 4.436, -7.25], [-3.082, 7.108, -7.248], [-1.536, 9.766, -5.353], [0.002, 1.779, -5.352], [0.002, 7.106, -5.352], [-3.079, 7.106, -5.348], [1.537, 4.445, -5.354], [-1.538, 4.438, -5.349], [-0.001, 8.88, -4.723], [1.538, 0.891, -4.725], [1.538, 6.216, -4.723], [-1.538, 6.217, -4.727], [3.076, 3.553, -4.729], [0.002, 3.554, -4.725], [0.0, 8.879, -2.832], [1.538, 0.888, -2.832], [1.538, 6.215, -2.832], [-1.538, 6.215, -2.832], [3.076, 3.552, -2.832], [0.0, 3.552, -2.832], [-3.076, 5.327, -2.209], [-1.538, 7.991, -2.209], [-1.538, 2.664, -2.209], [0.0, 5.327, -2.209], [0.0, 0.0, -2.209], [1.538, 2.664, -2.209], [-3.076, 5.327, -0.315], [-1.538, 7.991, -0.315], [-1.538, 2.664, -0.315], [0.0, 5.327, -0.315], [0.0, 0.0, -0.315], [1.538, 2.664, -0.315], [0.0, 8.879, 0.315], [1.538, 0.888, 0.315], [1.538, 6.215, 0.315], [-1.538, 6.215, 0.315], [3.076, 3.552, 0.315], [0.0, 3.552, 0.315], [0.0, 8.879, 2.203], [1.538, 0.888, 2.203], [1.538, 6.215, 2.203], [-1.538, 6.215, 2.203], [3.076, 3.552, 2.203], [0.0, 3.552, 2.203], [-1.538, 9.767, 2.826], [0.0, 1.776, 2.826], [0.0, 7.103, 2.826], [-3.076, 7.103, 2.826], [1.538, 4.44, 2.826], [-1.538, 4.44, 2.826], [-1.538, 9.764, 4.716], [0.001, 1.775, 4.715], [-0.002, 7.104, 4.716], [-3.078, 7.102, 4.716], [1.54, 4.44, 4.715], [-1.538, 4.44, 4.715], [-0.001, 8.877, 5.361], [1.538, 0.884, 5.357], [1.537, 6.218, 5.354], [-1.54, 6.216, 5.357], [3.078, 3.548, 5.354], [0.002, 3.552, 5.353], [-0.002, 3.549, 7.222], [1.536, 6.22, 7.227], [3.081, 3.546, 7.226], [-1.544, 6.217, 7.23], [-3.074, 8.87, 7.229], [0.0, 8.877, 7.237], [3.072, 5.324, 7.844], [-0.005, 5.329, 7.852], [1.539, 2.656, 7.85], [-4.61, 7.986, 7.871], [-3.076, 5.33, 7.872], [-1.536, 7.989, 7.88], [-1.522, 2.67, 9.711], [1.534, 2.645, 9.716], [-0.016, 5.33, 9.719], [-4.589, 7.978, 9.754], [-3.075, 5.347, 9.757], [-1.549, 7.979, 9.766], [-0.006, 3.546, 10.37], [3.089, 3.554, 10.375], [1.548, 6.218, 10.377], [-3.076, 8.873, 10.441], [-1.542, 6.213, 10.444], [0.002, 8.877, 10.449], [1.532, 4.426, 11.744], [3.057, 1.862, 11.871], [0.072, 7.032, 11.896], [-1.586, 4.44, 11.978], [-0.018, 1.742, 11.981], [-3.077, 7.095, 12.161], [0.258, 3.736, 13.785], [-1.208, 8.198, 13.768], [2.628, 5.068, 14.032], [1.424, 7.628, 14.28], [4.237, 2.745, 14.236], [1.619, 1.846, 14.613], [-0.688, 5.856, 14.64], [-0.65, 3.267, 16.219], [-2.898, 7.229, 15.956], [1.513, 4.451, 16.219], [-0.672, 8.557, 16.257], [3.959, 3.232, 16.941], [1.65, 7.232, 17.039], [1.625, 1.832, 17.237], [-0.674, 5.914, 17.27], [2.797, 5.206, 18.576], [0.519, 9.256, 18.535], [0.47, 3.896, 18.79], [-1.818, 7.861, 18.761], [-1.813, 5.199, 19.736], [0.458, 1.217, 19.807], [0.585, 6.646, 19.73], [2.832, 2.552, 19.483]]}, "structure_relaxed_in_r2scan": {"lattice_angstrom": [[4.614, 2.664, 0.0], [-4.614, 7.991, 0.0], [2.274, 0.428, 35.898]], "species": ["Ti", "Ti", "Ga", "Ga", "Ga", "Ga", "Ti", "Ti", "Ti", "Ti", "Ti", "Ti", "Si", "Si", "Si", "Si", "Si", "Si", "C", "C", "C", "C", "C", "C", "Si", "Si", "Si", "Si", "Si", "Si", "C", "C", "C", "C", "C", "C", "Si", "Si", "Si", "Si", "Si", "Si", "C", "C", "C", "C", "C", "C", "Si", "Si", "Si", "Si", "Si", "Si", "C", "C", "C", "C", "C", "C", "Si", "Si", "Si", "Si", "Si", "Si", "C", "C", "C", "C", "C", "C", "Si", "Si", "Si", "Si", "Si", "Si", "C", "C", "C", "C", "C", "C", "Si", "Si", "Si", "Si", "Si", "Si", "C", "C", "C", "C", "C", "C", "Si", "Si", "Si", "Si", "Si", "Si", "C", "C", "C", "C", "C", "C", "Si", "Si", "Si", "Si", "Si", "Si", "C", "C", "C", "C", "C", "C", "Ti", "Ti", "Ti", "Ti", "Ti", "Ti", "Ga", "Ga", "Ti", "Ga", "Ga", "Ti", "Ti", "Ti", "Ti", "Ti", "Ti", "Ti", "Ti", "Ga", "Ga", "Ga", "Ga", "Ti", "Ti", "Ti", "Ti", "Ti", "Ti"], "cartesian_positions_angstrom": [[0.58, 4.821, -14.82], [-1.681, 8.797, -14.864], [-1.509, 3.034, -14.494], [-4.251, 7.829, -14.538], [1.097, 2.414, -14.012], [-0.568, 6.808, -13.616], [-2.826, 5.469, -13.844], [2.954, 3.485, -12.548], [1.572, 5.974, -12.224], [-0.186, 9.04, -12.23], [-0.129, 3.756, -12.191], [-2.956, 8.66, -12.206], [-2.988, 5.38, -10.535], [1.573, 2.682, -10.411], [-0.033, 5.364, -10.307], [-1.546, 2.61, -10.337], [-0.047, 0.023, -10.342], [-1.521, 7.945, -10.313], [1.541, 6.242, -9.787], [0.024, 8.871, -9.789], [3.067, 3.546, -9.672], [-0.005, 3.541, -9.768], [-3.085, 8.88, -9.77], [-1.543, 6.213, -9.686], [1.537, 6.227, -7.889], [0.01, 8.874, -7.89], [-0.001, 3.55, -7.874], [-3.08, 8.878, -7.875], [3.073, 3.548, -7.82], [-1.545, 6.21, -7.834], [1.531, 4.447, -7.249], [-1.537, 9.754, -7.249], [0.002, 7.106, -7.25], [0.004, 1.779, -7.238], [-1.539, 4.431, -7.241], [-3.082, 7.106, -7.241], [-1.535, 9.761, -5.352], [0.004, 1.778, -5.346], [0.003, 7.105, -5.355], [-3.08, 7.104, -5.349], [1.535, 4.444, -5.352], [-1.539, 4.434, -5.349], [-0.0, 8.877, -4.717], [1.54, 0.888, -4.718], [1.536, 6.216, -4.717], [-1.538, 6.214, -4.723], [3.075, 3.551, -4.724], [0.002, 3.553, -4.718], [0.0, 8.879, -2.832], [1.538, 0.888, -2.832], [1.538, 6.215, -2.832], [-1.538, 6.215, -2.832], [3.076, 3.552, -2.832], [0.0, 3.552, -2.832], [-3.076, 5.327, -2.209], [-1.538, 7.991, -2.209], [-1.538, 2.664, -2.209], [0.0, 5.327, -2.209], [0.0, 0.0, -2.209], [1.538, 2.664, -2.209], [-3.076, 5.327, -0.315], [-1.538, 7.991, -0.315], [-1.538, 2.664, -0.315], [0.0, 5.327, -0.315], [0.0, 0.0, -0.315], [1.538, 2.664, -0.315], [0.0, 8.879, 0.315], [1.538, 0.888, 0.315], [1.538, 6.215, 0.315], [-1.538, 6.215, 0.315], [3.076, 3.552, 0.315], [0.0, 3.552, 0.315], [0.0, 8.879, 2.203], [1.538, 0.888, 2.203], [1.538, 6.215, 2.203], [-1.538, 6.215, 2.203], [3.076, 3.552, 2.203], [0.0, 3.552, 2.203], [-1.538, 9.767, 2.826], [0.0, 1.776, 2.826], [0.0, 7.103, 2.826], [-3.076, 7.103, 2.826], [1.538, 4.44, 2.826], [-1.538, 4.44, 2.826], [-1.537, 9.767, 4.718], [0.0, 1.776, 4.719], [-0.001, 7.105, 4.718], [-3.077, 7.104, 4.718], [1.54, 4.442, 4.718], [-1.538, 4.441, 4.719], [-0.001, 8.879, 5.352], [1.539, 0.888, 5.35], [1.537, 6.218, 5.349], [-1.539, 6.218, 5.35], [3.076, 3.55, 5.349], [0.002, 3.554, 5.348], [-0.001, 3.553, 7.231], [1.538, 6.221, 7.235], [3.079, 3.55, 7.236], [-1.542, 6.221, 7.236], [-3.074, 8.874, 7.236], [0.0, 8.881, 7.24], [3.075, 5.328, 7.843], [-0.004, 5.332, 7.853], [1.538, 2.659, 7.852], [-4.609, 7.99, 7.858], [-3.076, 5.334, 7.859], [-1.536, 7.993, 7.872], [-1.525, 2.672, 9.721], [1.528, 2.648, 9.735], [-0.018, 5.329, 9.736], [-4.597, 7.982, 9.751], [-3.076, 5.347, 9.752], [-1.549, 7.984, 9.769], [-0.008, 3.549, 10.364], [3.09, 3.553, 10.347], [1.545, 6.228, 10.349], [-3.078, 8.868, 10.416], [-1.55, 6.22, 10.418], [0.001, 8.88, 10.405], [1.554, 4.447, 11.721], [3.063, 1.862, 11.826], [0.069, 7.053, 11.837], [-1.56, 4.423, 11.917], [-0.026, 1.775, 11.916], [-3.097, 7.094, 12.039], [0.302, 3.746, 13.746], [-1.323, 8.126, 13.679], [2.677, 5.101, 14.021], [1.422, 7.672, 14.165], [4.271, 2.722, 14.142], [1.644, 1.84, 14.579], [-0.656, 5.864, 14.601], [-0.591, 3.261, 16.185], [-2.896, 7.221, 15.934], [1.495, 4.421, 16.204], [-0.699, 8.503, 16.141], [3.946, 3.197, 16.844], [1.636, 7.181, 16.888], [1.625, 1.808, 17.184], [-0.692, 5.883, 17.218], [2.802, 5.184, 18.504], [0.514, 9.226, 18.431], [0.458, 3.91, 18.803], [-1.802, 7.832, 18.722], [-1.91, 5.136, 19.66], [0.441, 1.186, 19.651], [0.627, 6.633, 19.638], [2.832, 2.548, 19.424]]}}, {"contact_face": "(0001)", "contact_strains_percent": [2.5, 2.5], "area_angstrom2": 73.7, "formula": "C81Ga17Si82Ti40", "electron_barrier_eV": 0.69, "hole_barrier_eV": 2.45, "interface_energy_J_per_m2": 1.25, "rough_electron_barrier_at_the_opposite_face_eV": 0.92, "k_mesh": [4, 4, 1], "largest_force_eV_per_angstrom": 0.101, "relaxation_settled": true, "thickest_mixed_layer_angstrom": 1.9, "contact_atoms": 57, "contact_atoms_over_3.6_angstrom_from_the_semiconductors": 32, "structure_from_the_learned_potential": {"lattice_angstrom": [[9.227, 0.0, 0.0], [4.614, 7.991, 0.0], [-1.331, -3.554, 35.958]], "species": ["Ti", "Ga", "Ga", "Ga", "Ti", "Ti", "Ga", "Ti", "Ti", "Ti", "Ga", "Ti", "Ti", "Ti", "Ti", "Ti", "Si", "Si", "Si", "Si", "Si", "Si", "Si", "Si", "Si", "C", "C", "C", "C", "C", "C", "C", "C", "C", "Si", "Si", "Si", "Si", "Si", "Si", "Si", "Si", "Si", "C", "C", "C", "C", "C", "C", "C", "C", "C", "Si", "Si", "Si", "Si", "Si", "Si", "Si", "Si", "Si", "C", "C", "C", "C", "C", "C", "C", "C", "C", "Si", "Si", "Si", "Si", "Si", "Si", "Si", "Si", "Si", "C", "C", "C", "C", "C", "C", "C", "C", "C", "Si", "Si", "Si", "Si", "Si", "Si", "Si", "Si", "Si", "C", "C", "C", "C", "C", "C", "C", "C", "C", "Si", "Si", "Si", "Si", "Si", "Si", "Si", "Si", "Si", "C", "C", "C", "C", "C", "C", "C", "C", "C", "Si", "Si", "Si", "Si", "Si", "Si", "Si", "Si", "Si", "C", "C", "C", "C", "C", "C", "C", "C", "C", "Si", "Si", "Si", "Si", "Si", "Si", "Si", "Si", "Si", "C", "C", "C", "C", "C", "C", "C", "C", "C", "Si", "Si", "Si", "Si", "Si", "Si", "Si", "Si", "Si", "C", "C", "C", "C", "C", "C", "C", "C", "C", "Ti", "Ti", "Ti", "Ti", "Ti", "Ti", "Ti", "Ti", "Ga", "Ga", "Si", "Ga", "Ti", "Ti", "Ga", "Ti", "Ti", "Ti", "Ga", "Ga", "Ga", "Ga", "Ti", "Ti", "Ti", "Ti", "Ti", "Ti", "Ti", "Ti", "Ga", "Ga", "Ga", "Ga", "Ti", "Ti", "Ti", "Ti", "Ti", "Ti", "Ti", "Ti"], "cartesian_positions_angstrom": [[9.643, 6.923, -14.507], [3.026, 5.255, -14.386], [5.995, 1.658, -14.396], [7.692, 4.864, -14.542], [3.106, 2.196, -14.439], [5.658, 6.827, -14.408], [9.469, 1.58, -14.435], [6.098, 3.629, -12.443], [9.313, 3.662, -12.464], [7.67, 0.765, -12.393], [10.86, 6.176, -12.408], [1.588, 0.865, -12.294], [4.646, 0.829, -12.271], [7.764, 6.248, -12.293], [4.479, 6.154, -12.254], [3.067, 3.646, -12.244], [7.697, 2.67, -10.463], [4.625, 2.672, -10.383], [6.153, 5.328, -10.386], [9.22, 0.001, -10.375], [10.749, 2.671, -10.379], [7.7, 7.99, -10.347], [10.777, 7.971, -10.327], [9.249, 5.331, -10.34], [12.27, 5.343, -10.286], [6.168, 3.55, -9.803], [7.693, 0.905, -9.794], [9.216, 3.549, -9.789], [1.535, 0.89, -9.781], [3.07, 3.545, -9.767], [4.614, 6.219, -9.763], [4.623, 0.896, -9.763], [7.69, 6.212, -9.765], [10.751, 6.222, -9.656], [6.159, 3.553, -7.89], [9.225, 3.553, -7.878], [7.691, 0.894, -7.882], [1.538, 0.891, -7.876], [3.074, 3.551, -7.866], [4.614, 6.218, -7.864], [7.692, 6.216, -7.865], [4.618, 0.891, -7.864], [10.76, 6.22, -7.804], [9.228, 1.778, -7.271], [4.618, 4.437, -7.269], [6.155, 1.781, -7.268], [7.69, 4.44, -7.266], [6.152, 7.106, -7.266], [3.075, 1.776, -7.264], [12.31, 7.114, -7.249], [10.763, 4.431, -7.247], [9.216, 7.112, -7.238], [6.154, 1.779, -5.355], [7.689, 4.44, -5.353], [9.222, 7.109, -5.34], [9.227, 1.778, -5.355], [10.764, 4.435, -5.344], [12.308, 7.11, -5.346], [3.076, 1.777, -5.352], [4.616, 4.44, -5.355], [6.152, 7.105, -5.353], [7.69, 0.892, -4.726], [9.225, 3.551, -4.726], [10.766, 6.217, -4.728], [1.537, 0.889, -4.73], [3.078, 3.552, -4.727], [4.616, 6.215, -4.728], [4.614, 0.893, -4.726], [6.152, 3.553, -4.73], [7.687, 6.216, -4.726], [7.69, 0.888, -2.832], [9.227, 3.552, -2.832], [10.765, 6.215, -2.832], [1.538, 0.888, -2.832], [3.076, 3.552, -2.832], [4.614, 6.215, -2.832], [4.614, 0.888, -2.832], [6.152, 3.552, -2.832], [7.69, 6.215, -2.832], [0.0, 0.0, -2.209], [1.538, 2.664, -2.209], [3.076, 5.327, -2.209], [3.076, 0.0, -2.209], [4.614, 2.664, -2.209], [6.152, 5.327, -2.209], [6.152, 0.0, -2.209], [7.69, 2.664, -2.209], [9.227, 5.327, -2.209], [0.0, 0.0, -0.315], [1.538, 2.664, -0.315], [3.076, 5.327, -0.315], [3.076, 0.0, -0.315], [4.614, 2.664, -0.315], [6.152, 5.327, -0.315], [6.152, 0.0, -0.315], [7.69, 2.664, -0.315], [9.227, 5.327, -0.315], [7.69, 0.888, 0.315], [9.227, 3.552, 0.315], [10.765, 6.215, 0.315], [1.538, 0.888, 0.315], [3.076, 3.552, 0.315], [4.614, 6.215, 0.315], [4.614, 0.888, 0.315], [6.152, 3.552, 0.315], [7.69, 6.215, 0.315], [7.69, 0.888, 2.203], [9.227, 3.552, 2.203], [10.765, 6.215, 2.203], [1.538, 0.888, 2.203], [3.076, 3.552, 2.203], [4.614, 6.215, 2.203], [4.614, 0.888, 2.203], [6.152, 3.552, 2.203], [7.69, 6.215, 2.203], [6.152, 1.776, 2.826], [7.69, 4.44, 2.826], [9.227, 7.103, 2.826], [9.227, 1.776, 2.826], [10.765, 4.44, 2.826], [12.303, 7.103, 2.826], [3.076, 1.776, 2.826], [4.614, 4.44, 2.826], [6.152, 7.103, 2.826], [6.152, 1.776, 4.721], [7.687, 4.44, 4.716], [9.226, 7.104, 4.716], [9.228, 1.772, 4.716], [10.765, 4.439, 4.713], [12.306, 7.104, 4.716], [3.076, 1.772, 4.716], [4.617, 4.441, 4.715], [6.153, 7.103, 4.716], [7.69, 0.887, 5.362], [9.224, 3.549, 5.346], [10.766, 6.218, 5.347], [1.538, 0.884, 5.359], [3.08, 3.549, 5.345], [4.617, 6.216, 5.356], [4.614, 0.887, 5.363], [6.152, 3.552, 5.363], [7.688, 6.215, 5.359], [10.766, 6.217, 7.216], [9.224, 3.548, 7.215], [3.081, 3.549, 7.213], [4.617, 6.214, 7.232], [7.688, 6.213, 7.237], [1.537, 0.882, 7.235], [6.151, 3.554, 7.242], [4.611, 0.884, 7.242], [7.691, 0.885, 7.24], [9.238, 5.319, 7.832], [10.767, 2.671, 7.829], [12.296, 5.321, 7.83], [4.614, 2.661, 7.875], [7.688, 2.662, 7.874], [3.076, -0.002, 7.879], [6.152, -0.002, 7.876], [6.15, 5.325, 7.883], [4.612, 7.987, 7.877], [9.236, 5.32, 9.695], [10.771, 2.676, 9.688], [12.3, 5.318, 9.693], [4.629, 2.664, 9.758], [7.676, 2.656, 9.758], [6.157, 0.014, 9.76], [7.64, 7.957, 9.77], [6.146, 5.38, 9.78], [4.656, 7.958, 9.768], [1.535, 0.932, 10.383], [7.731, 6.186, 10.382], [4.568, 6.194, 10.4], [9.226, 3.546, 10.403], [3.081, 3.55, 10.402], [10.768, 6.216, 10.404], [4.614, 0.889, 10.447], [6.151, 3.557, 10.46], [7.694, 0.886, 10.454], [10.777, 4.457, 11.883], [7.687, 4.493, 11.9], [9.181, 7.096, 11.896], [9.307, 1.754, 11.859], [3.035, 1.73, 11.89], [12.317, 7.036, 11.894], [4.583, 4.508, 11.937], [6.144, 1.798, 12.11], [6.7, 6.82, 13.337], [10.821, 7.7, 13.921], [4.294, 2.809, 13.784], [8.063, 2.803, 13.856], [1.583, 2.82, 14.053], [9.241, 5.375, 14.066], [12.148, 5.313, 14.06], [6.098, 4.498, 14.622], [8.889, 0.22, 14.569], [3.78, 0.467, 14.68], [8.602, 5.724, 16.528], [6.302, 1.708, 15.909], [4.108, 5.797, 16.268], [1.683, 1.559, 16.289], [10.92, 7.015, 16.488], [8.684, 3.051, 16.312], [6.406, 6.993, 16.274], [3.904, 3.077, 16.275], [3.985, 0.382, 17.612], [6.265, 4.325, 17.454], [8.63, 0.358, 17.514], [10.879, 4.352, 17.612], [10.867, 7.032, 19.29], [8.586, 2.998, 18.893], [6.264, 7.03, 18.931], [3.984, 3.013, 18.903], [8.538, 5.657, 19.097], [6.298, 1.667, 18.72], [3.944, 5.696, 18.897], [1.677, 1.704, 18.877], [3.859, 0.507, 20.471], [6.205, 4.325, 20.132], [8.779, 0.443, 20.364], [10.959, 4.206, 20.391]]}, "structure_relaxed_in_r2scan": {"lattice_angstrom": [[9.227, 0.0, 0.0], [4.614, 7.991, 0.0], [-1.396, -3.593, 35.938]], "species": ["Ti", "Ga", "Ga", "Ga", "Ti", "Ti", "Ga", "Ti", "Ti", "Ti", "Ga", "Ti", "Ti", "Ti", "Ti", "Ti", "Si", "Si", "Si", "Si", "Si", "Si", "Si", "Si", "Si", "C", "C", "C", "C", "C", "C", "C", "C", "C", "Si", "Si", "Si", "Si", "Si", "Si", "Si", "Si", "Si", "C", "C", "C", "C", "C", "C", "C", "C", "C", "Si", "Si", "Si", "Si", "Si", "Si", "Si", "Si", "Si", "C", "C", "C", "C", "C", "C", "C", "C", "C", "Si", "Si", "Si", "Si", "Si", "Si", "Si", "Si", "Si", "C", "C", "C", "C", "C", "C", "C", "C", "C", "Si", "Si", "Si", "Si", "Si", "Si", "Si", "Si", "Si", "C", "C", "C", "C", "C", "C", "C", "C", "C", "Si", "Si", "Si", "Si", "Si", "Si", "Si", "Si", "Si", "C", "C", "C", "C", "C", "C", "C", "C", "C", "Si", "Si", "Si", "Si", "Si", "Si", "Si", "Si", "Si", "C", "C", "C", "C", "C", "C", "C", "C", "C", "Si", "Si", "Si", "Si", "Si", "Si", "Si", "Si", "Si", "C", "C", "C", "C", "C", "C", "C", "C", "C", "Si", "Si", "Si", "Si", "Si", "Si", "Si", "Si", "Si", "C", "C", "C", "C", "C", "C", "C", "C", "C", "Ti", "Ti", "Ti", "Ti", "Ti", "Ti", "Ti", "Ti", "Ga", "Ga", "Si", "Ga", "Ti", "Ti", "Ga", "Ti", "Ti", "Ti", "Ga", "Ga", "Ga", "Ga", "Ti", "Ti", "Ti", "Ti", "Ti", "Ti", "Ti", "Ti", "Ga", "Ga", "Ga", "Ga", "Ti", "Ti", "Ti", "Ti", "Ti", "Ti", "Ti", "Ti"], "cartesian_positions_angstrom": [[9.607, 6.905, -14.483], [3.185, 5.238, -14.368], [5.989, 1.626, -14.403], [7.729, 4.761, -14.496], [3.128, 2.162, -14.435], [5.762, 6.859, -14.422], [9.451, 1.626, -14.437], [6.08, 3.592, -12.435], [9.307, 3.629, -12.4], [7.673, 0.789, -12.357], [10.902, 6.11, -12.452], [1.582, 0.863, -12.308], [4.632, 0.825, -12.276], [7.743, 6.241, -12.293], [4.53, 6.184, -12.218], [3.056, 3.629, -12.216], [7.687, 2.671, -10.457], [4.633, 2.673, -10.403], [6.153, 5.311, -10.404], [9.228, 0.015, -10.388], [10.745, 2.661, -10.393], [7.686, 7.994, -10.349], [10.776, 7.969, -10.356], [9.251, 5.33, -10.366], [12.261, 5.353, -10.315], [6.165, 3.547, -9.772], [7.692, 0.9, -9.779], [9.218, 3.549, -9.775], [1.535, 0.892, -9.752], [3.068, 3.549, -9.771], [4.613, 6.222, -9.765], [4.617, 0.892, -9.76], [7.688, 6.211, -9.761], [10.746, 6.226, -9.656], [6.154, 3.552, -7.884], [9.223, 3.553, -7.88], [7.688, 0.893, -7.882], [1.534, 0.892, -7.869], [3.071, 3.552, -7.879], [4.612, 6.22, -7.876], [7.687, 6.216, -7.872], [4.613, 0.891, -7.871], [10.754, 6.222, -7.812], [9.223, 1.78, -7.256], [4.613, 4.44, -7.261], [6.152, 1.779, -7.255], [7.688, 4.44, -7.254], [6.149, 7.106, -7.253], [3.074, 1.779, -7.253], [12.307, 7.112, -7.24], [10.761, 4.433, -7.24], [9.213, 7.113, -7.23], [6.152, 1.778, -5.355], [7.688, 4.44, -5.354], [9.22, 7.108, -5.343], [9.226, 1.778, -5.354], [10.764, 4.435, -5.347], [12.307, 7.108, -5.348], [3.075, 1.778, -5.354], [4.613, 4.44, -5.358], [6.15, 7.104, -5.354], [7.689, 0.891, -4.721], [9.225, 3.552, -4.721], [10.764, 6.217, -4.723], [1.537, 0.889, -4.724], [3.077, 3.552, -4.722], [4.614, 6.215, -4.722], [4.613, 0.892, -4.72], [6.15, 3.553, -4.725], [7.686, 6.215, -4.72], [7.69, 0.888, -2.832], [9.227, 3.552, -2.832], [10.765, 6.215, -2.832], [1.538, 0.888, -2.832], [3.076, 3.552, -2.832], [4.614, 6.215, -2.832], [4.614, 0.888, -2.832], [6.152, 3.552, -2.832], [7.69, 6.215, -2.832], [0.0, 0.0, -2.209], [1.538, 2.664, -2.209], [3.076, 5.327, -2.209], [3.076, 0.0, -2.209], [4.614, 2.664, -2.209], [6.152, 5.327, -2.209], [6.152, 0.0, -2.209], [7.69, 2.664, -2.209], [9.227, 5.327, -2.209], [0.0, 0.0, -0.315], [1.538, 2.664, -0.315], [3.076, 5.327, -0.315], [3.076, 0.0, -0.315], [4.614, 2.664, -0.315], [6.152, 5.327, -0.315], [6.152, 0.0, -0.315], [7.69, 2.664, -0.315], [9.227, 5.327, -0.315], [7.69, 0.888, 0.315], [9.227, 3.552, 0.315], [10.765, 6.215, 0.315], [1.538, 0.888, 0.315], [3.076, 3.552, 0.315], [4.614, 6.215, 0.315], [4.614, 0.888, 0.315], [6.152, 3.552, 0.315], [7.69, 6.215, 0.315], [7.69, 0.888, 2.203], [9.227, 3.552, 2.203], [10.765, 6.215, 2.203], [1.538, 0.888, 2.203], [3.076, 3.552, 2.203], [4.614, 6.215, 2.203], [4.614, 0.888, 2.203], [6.152, 3.552, 2.203], [7.69, 6.215, 2.203], [6.152, 1.776, 2.826], [7.69, 4.44, 2.826], [9.227, 7.103, 2.826], [9.227, 1.776, 2.826], [10.765, 4.44, 2.826], [12.303, 7.103, 2.826], [3.076, 1.776, 2.826], [4.614, 4.44, 2.826], [6.152, 7.103, 2.826], [6.15, 1.777, 4.724], [7.686, 4.442, 4.72], [9.224, 7.106, 4.72], [9.226, 1.774, 4.719], [10.764, 4.44, 4.718], [12.304, 7.106, 4.719], [3.076, 1.774, 4.719], [4.615, 4.441, 4.719], [6.151, 7.104, 4.719], [7.688, 0.889, 5.361], [9.222, 3.55, 5.347], [10.764, 6.221, 5.346], [1.537, 0.886, 5.357], [3.078, 3.55, 5.346], [4.614, 6.217, 5.355], [4.612, 0.888, 5.362], [6.15, 3.554, 5.361], [7.686, 6.218, 5.358], [10.764, 6.222, 7.226], [9.221, 3.55, 7.227], [3.079, 3.551, 7.226], [4.614, 6.218, 7.241], [7.684, 6.218, 7.247], [1.536, 0.885, 7.244], [6.15, 3.556, 7.251], [4.611, 0.889, 7.253], [7.688, 0.89, 7.252], [9.234, 5.324, 7.833], [10.764, 2.673, 7.832], [12.295, 5.326, 7.831], [4.614, 2.666, 7.876], [7.685, 2.665, 7.879], [3.075, 0.003, 7.882], [6.15, 0.003, 7.876], [6.146, 5.329, 7.882], [4.609, 7.992, 7.88], [9.23, 5.325, 9.705], [10.767, 2.672, 9.703], [12.3, 5.326, 9.703], [4.622, 2.669, 9.77], [7.675, 2.663, 9.775], [6.154, 0.019, 9.772], [7.642, 7.97, 9.784], [6.143, 5.38, 9.786], [4.651, 7.966, 9.78], [1.529, 0.928, 10.38], [7.72, 6.194, 10.371], [4.573, 6.202, 10.394], [9.228, 3.551, 10.382], [3.074, 3.558, 10.378], [10.769, 6.216, 10.376], [4.611, 0.893, 10.442], [6.151, 3.568, 10.45], [7.694, 0.891, 10.444], [10.763, 4.458, 11.839], [7.713, 4.494, 11.879], [9.2, 7.077, 11.855], [9.289, 1.76, 11.844], [3.039, 1.748, 11.867], [12.322, 7.059, 11.861], [4.581, 4.49, 11.899], [6.125, 1.808, 12.023], [6.792, 6.794, 13.321], [10.804, 7.761, 13.874], [4.334, 2.814, 13.758], [8.034, 2.792, 13.846], [1.595, 2.824, 14.04], [9.257, 5.382, 14.024], [12.18, 5.34, 14.015], [6.08, 4.512, 14.574], [8.856, 0.225, 14.558], [3.752, 0.517, 14.644], [8.62, 5.694, 16.491], [6.307, 1.68, 15.993], [4.147, 5.788, 16.269], [1.677, 1.555, 16.289], [10.957, 6.929, 16.364], [8.701, 3.03, 16.3], [6.439, 6.988, 16.219], [3.877, 3.071, 16.238], [4.034, 0.367, 17.579], [6.287, 4.288, 17.439], [8.599, 0.337, 17.541], [10.906, 4.346, 17.663], [10.914, 7.025, 19.185], [8.606, 3.001, 18.9], [6.28, 7.002, 18.899], [4.002, 2.998, 18.883], [8.575, 5.656, 19.035], [6.31, 1.692, 18.801], [3.973, 5.653, 18.907], [1.693, 1.68, 18.887], [3.901, 0.427, 20.382], [6.244, 4.335, 20.078], [8.771, 0.43, 20.36], [10.928, 4.192, 20.371]]}}], "notes_on_the_results": {"notes": ["in 1 of its 2 cells the two crystals have mixed, so the interface isn't abrupt: the barrier there is that of the mixed layer found, and not of the contact's own crystal and face, and the interface energy includes the heat of that reaction, as far as this thin cell and short search let it go", "the search could add or remove atoms at the chemical potentials given, as if from a reservoir, and the interface energy includes what that gained; had the two crystals been their only source, with pure elements left over, the same cells would give 1.42 J/m², or less if those elements reacted in turn"]}, "run_times": ["structure search with the learned potential PET-MAD, 3 runs (149 to 220 atoms): 750 to 835 s each on 16 vCPUs (AMD EPYC, Intel Xeon).", "r²SCAN relaxation in our DFT code, 2 runs (149 to 220 atoms): 252 to 308 s each on 16 vCPUs (Intel Xeon).", "r²SCAN single point in our DFT code (149 atoms): 954 s on 16 vCPUs (Intel Xeon).", "r²SCAN single point in our DFT code (220 atoms): 188 s on 16 vCPUs (AMD EPYC)."]}